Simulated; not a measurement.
{"reaction": "Y(NEt2)3 → Y(NEt2)2 + NEt2", "what": "Loss of NEt2 from tris(diethylamido)yttrium as a radical, in the gas", "ligands": {"NEt2": "diethylamido"}, "about": "Each species is calculated as one uncharged molecule in vacuum, in its lowest form found, whatever its form in a real solid, liquid or vapour. Molecules are chosen to fill series, and some have never been made.", "series": ["Loss of NEt2 from M(NEt2)3 as a radical, in the gas", "Loss of X from YX3 as a radical, in the gas", "Loss of NEt2 from Y(NEt2)Z2 as a radical, in the gas"], "method": {"program": "The DFT code, in Gaussian basis sets, with all electrons and scalar relativity (X2C).", "structures": "Shapes, conformers and spins were searched with the learned potential OrbMol-v2. The lowest few of each spin were then relaxed in PBE0-D3(BJ), which also gave the harmonic vibrations. That used x2c-TZVPPall on C and H, and the energies' basis on other atoms.", "energies": "Single points on those structures, each with a search for lower electronic states, in x2c-TZVPPall (quadruple zeta from K on) with added diffuse functions, and with no counterpoise correction. Open shells are unrestricted, and so is a singlet where that lowers it. Each species has the spin that is lowest in ωB97M-V, which is the main method. ωB97M(2) is a double hybrid. Its second-order term can fail badly for a partly filled d shell, above all in the first row.", "CCSD(T)": "On restricted Hartree–Fock orbitals, in x2c-TZVPPall, plus MP2's change on going to x2c-QZVPPall with added diffuse functions. Hf to Hg instead have cc-pwCVTZ-PP and cc-pwCVQZ-PP, with core potentials. The valence is correlated, with any shells just under it, and the rest is frozen. It isn't extrapolated to a complete basis.", "thermal_terms": "An ideal gas at 1 bar, of rigid rotors with PBE0-D3(BJ)'s unscaled harmonic vibrations. The entropy of modes under about 100 cm⁻¹ is damped by Grimme's formula. Only one conformer counts, so entropies and free energies of floppy molecules are rough. All the methods share these terms, and the spin–orbit shift.", "charges_and_bond_orders": "Intrinsic charges and spin populations come from the DFT code's own form of intrinsic atomic orbitals, and bond orders are Wiberg–Mayer indices in similar orbitals.", "spin_orbit_coupling": "Its shift is that of self-consistent two-component PBE0, in a triple-zeta basis with spin–orbit core potentials on heavy atoms. A light degenerate radical has its first-order lowering instead, and a free F, Cl or Br atom has its hydride's shift plus that lowering (an atom's from the DFT code's built-in PBE atom)."}, "check_against_measurements": "This reaction counts as unchecked, as the check had too few cases like it. On 30 measured transition metals' bond enthalpies (nearly all to F, Cl or methyl, and none of them to Zr or Hf), ωB97M-V is off by a mean of 18 kJ/mol (4.8%), and passes the marks that were set beforehand.", "check_of_the_search": "Of 139 random reactions that were searched again, with 2.5 times the effort and other random starts, 0 of 263 species and 2 of 32 saddles came out over 4 kJ/mol lower. The largest fall in a barrier was 41 kJ/mol (13%). The reaction enthalpies moved by a mean of 0.1 kJ/mol (0.04%). That leaves out 1 whose repeat hadn't ended.", "products_less_reactants": {"enthalpy_at_298_K_kJ_per_mol": {"ωB97M-V": 369.9, "PBE0-D3(BJ)": 345.9, "r²SCAN-D4": 337.3, "ωB97M(2)": 358.3, "CCSD(T)": 368.8}, "agreement": "The 5 values agree on its sign. They span 33 kJ/mol, or 9% of ωB97M-V's.", "its_parts_kJ_per_mol": {"ωB97M-V electronic energy": 375.5, "spin–orbit shift": 0.0, "PBE0-D3(BJ) zero-point energy": -6.8, "heating to 298 K": 1.1}, "PBE0-D3(BJ)_entropy_at_298_K_J_per_mol_K": 216, "ωB97M-V_Gibbs_energy_at_1_bar_kJ_per_mol": {"298 K": 305, "500 K": 260, "700 K": 216}, "D3(BJ)_dispersion's_part_of_PBE0's_value_kJ_per_mol": 32.3}, "the_broken_bond_in_PBE0-D3(BJ)": {"ligand": "NEt2", "distances_Å": {"Y–N": 2.173}, "bond_order": 0.83, "relaxed_force_constant_N_per_m": 200, "ligand's_intrinsic_charge_e": -0.39, "ligand's_Bader_charge_e": -0.69, "electronic_energy_to_part_the_unrelaxed_fragments_kJ_per_mol": 368, "their_relaxation_afterwards_kJ_per_mol": {"the rest": -14, "the ligand": -4}}, "ceilings_on_the_rate": {"method": "A rough ceiling, as no path was searched: the equilibrium constant, times the rate at which the two products would rejoin if every collision of hard spheres 5 Å across did so, and at most kT/h. A barrier to rejoining, a change of spin or the need to line up makes the real rate lower, perhaps by powers of ten. It's the forward rate alone, in the high-pressure limit, so a small molecule at a reactor's pressure can be far slower, and a surface far faster. The rates aren't checked against measurements, and an error of 10 kJ/mol changes one 8-fold at 300 °C. The methods share their entropies, whose error can be tenfold too, and isn't in the spread.", "200 °C": {"log10_of_the_rate_per_s": {"ωB97M-V": -19.7, "PBE0-D3(BJ)": -17.0, "r²SCAN-D4": -16.1, "ωB97M(2)": -18.4, "CCSD(T)": -19.6}, "spread_across_methods_in_powers_of_ten": 3.6, "in_ωB97M-V": {"set_by": "the products' parting", "ΔH_kJ_per_mol": 368, "log10_of_the_prefactor_of_exp(−ΔH/RT)_per_s": 21.0}}, "300 °C": {"log10_of_the_rate_per_s": {"ωB97M-V": -12.6, "PBE0-D3(BJ)": -10.4, "r²SCAN-D4": -9.6, "ωB97M(2)": -11.5, "CCSD(T)": -12.5}, "spread_across_methods_in_powers_of_ten": 3.0, "in_ωB97M-V": {"set_by": "the products' parting", "ΔH_kJ_per_mol": 367, "log10_of_the_prefactor_of_exp(−ΔH/RT)_per_s": 20.9}}, "400 °C": {"log10_of_the_rate_per_s": {"ωB97M-V": -7.6, "PBE0-D3(BJ)": -5.7, "r²SCAN-D4": -5.0, "ωB97M(2)": -6.7, "CCSD(T)": -7.5}, "spread_across_methods_in_powers_of_ten": 2.5, "in_ωB97M-V": {"set_by": "the products' parting", "ΔH_kJ_per_mol": 366, "log10_of_the_prefactor_of_exp(−ΔH/RT)_per_s": 20.8}}}, "species": [{"species": "Y(NEt2)3", "name": "tris(diethylamido)yttrium", "formula": "C12H30N3Y", "spin": "singlet", "starts_relaxed": {"by the learned potential": 64, "by DFT, until clearly higher": 2}, "in_PBE0-D3(BJ)": {"bonds_to_the_centre": [{"ligand": "NEt2", "count": 3, "distances_Å": {"Y–N": 2.173}, "bond_order": 0.83, "relaxed_force_constant_N_per_m": 200, "ligand's_intrinsic_charge_e": -0.39}], "angles_degrees": {"N–Y–N": [114]}, "centre's_charge_e": {"intrinsic": 1.18, "Bader": 2.09}, "dipole_moment_D": 3.32, "highest_filled_level_eV": -5.07, "orbital_gap_eV": 4.34, "zero_point_energy_kJ_per_mol": 1079.8, "entropy_at_298_K_J_per_mol_K": 665, "strongest_harmonic_infrared_bands_[cm⁻¹,km/mol]": [[1198, 285], [1221, 253], [2920, 1116], [2967, 138], [3124, 171]], "atoms_Å": "Y 0.000 0.000 0.000; C 0.693 -0.751 2.752; C -0.566 0.071 2.994; N -1.183 0.474 1.760; C -2.424 1.158 1.987; C -3.060 1.639 0.698; H 0.462 -1.676 2.200; H 1.459 -0.178 2.210; H 1.155 -1.070 3.686; H -1.259 -0.532 3.608; H -0.297 0.940 3.623; H -2.271 2.027 2.652; H -3.141 0.509 2.521; H -4.013 2.134 0.892; H -2.411 2.356 0.187; H -3.238 0.808 0.011; C 1.026 3.254 0.933; C 2.134 2.564 0.164; N 1.776 1.231 -0.229; C 2.815 0.609 -1.003; C 2.482 -0.841 -1.326; H 0.751 2.687 1.826; H 0.128 3.355 0.318; H 1.329 4.256 1.245; H 2.385 3.176 -0.722; H 3.051 2.560 0.781; H 3.780 0.630 -0.465; H 2.997 1.144 -1.953; H 1.569 -0.927 -1.932; H 2.375 -1.438 -0.407; H 3.275 -1.320 -1.901; C -0.587 1.897 -2.927; C -1.383 0.608 -2.979; N -1.171 -0.209 -1.818; C -1.973 -1.402 -1.856; C -1.669 -2.321 -0.681; H -0.889 2.508 -2.071; H -0.742 2.490 -3.830; H 0.483 1.698 -2.827; H -1.118 0.059 -3.901; H -2.454 0.857 -3.088; H -1.803 -1.967 -2.790; H -3.055 -1.172 -1.846; H -2.264 -3.233 -0.716; H -1.894 -1.843 0.283; H -0.617 -2.648 -0.696"}}, {"species": "Y(NEt2)2", "name": "bis(diethylamido)yttrium", "formula": "C8H20N2Y", "spin": "doublet", "⟨S²⟩_in_ωB97M-V": 0.75, "starts_relaxed": {"by the learned potential": 56, "by DFT, until clearly higher": 2}, "in_PBE0-D3(BJ)": {"bonds_to_the_centre": [{"ligand": "NEt2", "count": 2, "distances_Å": {"Y–N": 2.113}, "bond_order": 0.95, "relaxed_force_constant_N_per_m": 243, "ligand's_intrinsic_charge_e": -0.37}], "angles_degrees": {"N–Y–N": [113]}, "centre's_charge_e": {"intrinsic": 0.73, "Bader": 1.38}, "centre's_intrinsic_spin_population": 0.97, "dipole_moment_D": 0.22, "highest_filled_level_eV": -3.78, "orbital_gap_eV": 2.26, "zero_point_energy_kJ_per_mol": 720.5, "entropy_at_298_K_J_per_mol_K": 545, "strongest_harmonic_infrared_bands_[cm⁻¹,km/mol]": [[1242, 117], [2861, 114], [2952, 421], [3042, 76], [3121, 143]], "atoms_Å": "Y 0.000 0.000 0.000; C -2.759 2.271 0.194; C -2.971 1.041 1.055; N -1.796 0.211 1.092; C -1.811 -0.795 2.127; C -2.879 -1.871 1.977; H -1.950 2.887 0.596; H -2.493 1.996 -0.829; H -3.663 2.881 0.154; H -3.237 1.360 2.077; H -3.848 0.492 0.678; H -1.898 -0.334 3.124; H -0.825 -1.307 2.142; H -2.787 -2.625 2.763; H -3.880 -1.440 2.045; H -2.792 -2.367 1.008; C 0.926 2.530 -2.905; C 1.015 1.063 -2.504; N -0.219 0.469 -2.048; C -1.243 0.382 -3.055; C -2.369 -0.538 -2.628; H 0.533 3.131 -2.082; H 0.264 2.661 -3.762; H 1.909 2.920 -3.181; H 1.447 0.485 -3.338; H 1.771 0.985 -1.693; H -0.811 0.008 -3.998; H -1.665 1.371 -3.295; H -2.825 -0.199 -1.694; H -1.997 -1.554 -2.468; H -3.152 -0.578 -3.387"}}, {"species": "NEt2", "name": "diethylaminyl radical", "formula": "C4H10N", "smiles": "CC[N]CC", "spin": "doublet", "⟨S²⟩_in_ωB97M-V": 0.754}], "run_times": ["search over shapes, conformers and spins, with the learned potential OrbMol-v2, 3 runs (15 to 46 atoms): 29 to 1,178 s each on 4 vCPUs (AMD EPYC).", "PBE0-D3(BJ) relaxations and vibrations, in the DFT code, 2 runs (31 to 46 atoms): 730 to 939 s each on 16 vCPUs (AMD EPYC).", "single points in four functionals, with PBE0's charges and bond orders, in the DFT code, 2 runs (31 to 46 atoms): 329 to 448 s each on 16 vCPUs (AMD EPYC).", "PBE0-D3(BJ) relaxations and vibrations, in the DFT code (15 atoms): 48 s on 4 vCPUs (AMD EPYC).", "single points in four functionals, with PBE0's charges and bond orders, in the DFT code (15 atoms): 64 s on 4 vCPUs (AMD EPYC).", "PBE0 single points without and with spin–orbit coupling, in the DFT code (46 atoms): 53 s on 16 vCPUs (AMD EPYC).", "CCSD(T) in a triple-zeta basis, and MP2 in a quadruple-zeta one, in the DFT code, 2 runs (31 to 46 atoms): 208 to 221 s each on one H200.", "PBE0 single points without and with spin–orbit coupling, in the DFT code (31 atoms): 385 s on 8 vCPUs (AMD EPYC).", "PBE0 single points without and with spin–orbit coupling, in the DFT code (15 atoms): 57 s on 4 vCPUs (AMD EPYC).", "CCSD(T) in a triple-zeta basis, and MP2 in a quadruple-zeta one, in the DFT code (15 atoms): 129 s on 16 vCPUs (AMD EPYC).", "PBE0-D3(BJ) single points of the two unrelaxed fragments, in the DFT code (31 atoms): 29 s on 16 vCPUs (AMD EPYC)."]}